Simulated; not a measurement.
{"formula": "Li13P4N10Br3", "space_group": "Fm-3m", "property": "lattice thermal conductivity", "of": {"temperature_K": 300}, "method": {"name": "harmonic phonons by finite displacements in r²SCAN", "program": "Our DFT code for the forces and phonopy 4.13 for the interpolation, with our own scripts for the force constants and sums", "known_error": "In our tests of r²SCAN, 11 of 136 crystals with a measured structure had an imaginary mode, and in 7 crystals whose lowest mode was at 20i to 73i cm⁻¹, VASP's lay within 9 cm⁻¹ of it."}, "notes": ["The remaining notes are on the crystal's structure and ground state.", "The gap in r²SCAN is typically 20 to 30% too narrow, by our tests."], "caution": "Some of these results are doubtful; see the notes after them.", "structure": {"cell": {"a": 13.992}, "sites": [["Li", "24e", 0.1417, 0, 0], ["Li", "32f", 0.3666, 0.3666, 0.3666], ["Li", "48h", 0, 0.1821, 0.1821], ["P", "32f", 0.1779, 0.1779, 0.1779], ["N", "32f", 0.1131, 0.1131, 0.1131], ["N", "48g", 0.1144, 0.25, 0.25], ["Br", "24e", 0.3154, 0, 0]], "relaxed_in": "r²SCAN", "starting_structure": "a measured one from the Crystallography Open Database"}, "values": {"conductivity_W_per_m_K": null}, "ground_state": {"method": "r²SCAN", "program": "our DFT code", "energy_above_hull_meV_per_atom": 0, "magnetic_order": "none"}, "notes_on_the_results": {"notes": ["No conductivity was calculated, since the Boltzmann equation needs every phonon to be real.", "There are imaginary modes at 2 of the 2 wavevectors that were calculated. The lowest calculated mode is 62i cm⁻¹ at Γ. It has 71% of its kinetic energy on Li and 27% on Br. Li moves furthest. So the crystal would distort at 0 K, unless zero-point motion prevents it. Heat can make such a structure stable, which harmonic phonons can't show."]}, "run_times": {"this_property": ["Our DFT code, r²SCAN single point (60 atoms, 16 k-points): 19 s on 4 vCPUs (AMD EPYC).", "Our DFT code, r²SCAN single point, 30 runs: from 8 s (60 atoms, 16 k-points) to 32 s (120 atoms, 8 k-points) on 16 vCPUs (AMD EPYC), summing to 10 min.", "Our DFT code, r²SCAN DFPT permittivity and Born charges with their ground state (60 atoms, 16 k-points, further k-points of its own for the field's response): 41 s on 4 vCPUs (Intel Xeon 6975P-C).", "phonopy, phonon spectrum and thermal properties from given force constants (60 atoms): 13 s on 4 vCPUs (AMD EPYC).", "phonopy, phonon density of states from given force constants (60 atoms): 5 s on 4 vCPUs (AMD EPYC).", "Together these used 2.8 vCPU-hours."]}}